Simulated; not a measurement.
{"formula": "CsPr(SeO4)2", "space_group": "P-3", "property": "refractive index and optical absorption", "method": {"name": "r²SCAN by independent particles, moved to HSE06's gap, without excitons, local fields, phonons or spin–orbit coupling", "program": "our DFT code", "known_error": "We have no test with 4f electrons held in the core, and in our tests on 54 other crystals with direct gaps over 1.2 eV, it missed the refractive index measured below the gap by 3% on average."}, "notes": ["The 4f electrons of Pr are held in the core, so every transition from or to them is missing, and the real crystal can absorb light below these onsets.", "The onsets share the error of HSE06's gap. In our tests on 19 crystals other than halides to which it gave over 6 eV, HSE06 missed the measured gap, mostly an edge of absorption, by 0.65 eV on average, and was usually too narrow.", "The remaining notes are on the crystal's structure and ground state.", "Pr is calculated as trivalent, with its 4f electrons held in the core, so their moment and levels are left out. Its PAW file is pslibrary's, regenerated with an added f projector that was set by agreement with VASP.", "Pr's filled 4f level can really lie above the anions' bands, and narrow the gap greatly.", "The gap in r²SCAN is usually too narrow, unless a real 4f level lies inside it."], "structure": {"cell": {"a": 5.587, "c": 9.031}, "sites": [["Cs", "1a", 0, 0, 0], ["Pr", "1b", 0, 0, 0.5], ["Se", "2d", "1/3", "2/3", 0.2704], ["O", "2d", "1/3", "2/3", 0.0916], ["O", "6g", 0.0878, 0.3675, 0.3358]], "relaxed_in": "r²SCAN", "starting_structure": "a calculated one from the Alexandria database"}, "values": {"refractive_index_at_long_wavelengths": 1.61, "electronic_permittivity": 2.59, "refractive_index_at_589_nm": 1.63, "refractive_index_at_589_nm_by_polarisation": {"across c": 1.62, "along c": 1.65}, "birefringence_at_long_wavelengths": 0.029, "birefringence_at_589_nm": 0.03, "abbe_number": 53, "onset_of_direct_absorption_at_1_per_μm_eV": 6.6, "onset_above_band_gap_eV": 0.43, "onset_of_direct_absorption_at_10_per_μm_eV": 7.41, "direct_absorption_at_589_nm_per_μm": 0, "efficiency_of_an_ideal_solar_cell_0.5_μm_thick_by_direct_absorption_percent": 0.0}, "ground_state": {"method": "r²SCAN", "program": "our DFT code", "energy_above_hull_meV_per_atom": 49, "magnetic_order_without_4f_moments": "none"}, "notes_on_the_results": {"notes": ["Every transition is moved up by 1.24 eV, which makes the least direct gap 6.18 eV, as in HSE06. That is also its band gap.", "The transition across r²SCAN's least direct gap, at Γ, is weak: its Kane energy 2|p|²/m is 0.02 eV, as a mean over polarisations (0.03 across c and 0.00 along c). That is summed over the 2 transitions within about 0.03 eV of the lowest. The first transition at that point whose mean Kane energy is 1 eV or more lies 1.03 eV higher.", "Direct absorption that is under 1 per μm, but can still matter in a thick piece, begins at the least direct gap of 6.18 eV.", "The polarisations' onsets lie close together: their spread, from where one reaches 1 per μm to where all do, is 0.04 eV.", "Up to 13 eV, the mean ε₂, smoothed by 0.1 eV, has peaks of 3.3 at 7.9 eV, 3.4 at 9.4 eV, 2.4 at 11.5 eV and 2.3 at 12.7 eV.", "The remaining notes are on the crystal's structure and ground state.", "The crystal lies 49 meV per atom above another structure of this formula, one built by analogy with a form of RbPrSe₂O₈, in space group P2_1/c."]}, "run_times": {"this_property": ["Our DFT code, HSE06 single point (12 atoms, 32 k-points): 37 s on 16 vCPUs (AMD EPYC).", "Our DFT code, r²SCAN single point with independent-particle optics (12 atoms, 75 k-points, 103 bands, k·p interpolation between the k-points): 53 s on 4 vCPUs (Intel Xeon).", "Our DFT code, r²SCAN single point with independent-particle optics (12 atoms, 75 k-points, 1 k-point for the optics, 33 empty bands): 20 s on 4 vCPUs (Intel Xeon).", "Together these used 15 vCPU-minutes."]}}